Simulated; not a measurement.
{"formula": "MoMnRhGe", "space_group": "F-43m", "property": "optical response and colour of a metal", "method": {"name": "r²SCAN", "program": "dft", "known_error": "In our tests on 21 metals, its reflectance near 633 nm missed the measured one by 4 percentage points in the median, but by 19 to 28 in copper, TiN and AuAl₂, and in an earlier test by 38 in VN."}, "notes": ["The spectrum is that of independent particles, without local fields or spin–orbit coupling. The free electrons' damping isn't calculated, but taken as 0.1 eV. The transitions between bands are smeared by 0.1 eV, and their lifetimes, which would smooth peaks and dips, are left out.", "A reflectance is a flat surface's at normal incidence, and the colour is that of its mirror reflection in daylight. They and ε are means over polarisations. The film is free-standing and has that mean ε, and the sunlight is AM1.5G. The sphere is far smaller than the wavelength, and a value for a range is a mean over photon energy. The dip is the lowest clear local minimum from 390 to 750 nm, and its place is only rough.", "These are the figures of the magnetic order that is given, and can change much with that order. The plasma energy and colour can be far off if the moments are false.", "The lowest plasmon is taken as the first energy at which ε₁ rises through zero with an ε₂ under 2, or under 5 if that zero is sharp. The strongest peak of energy loss can lie far higher. Over 8 eV ε₁ often grazes zero, so the plasmon can be many eV wide, and another zero could have counted. Its energy hasn't been tested against measurement.", "The remaining notes are on the crystal's structure and ground state.", "r²SCAN can give a metal moments that are too large, or that the real one lacks, and can choose the wrong order."], "structure": {"cell": {"a": 6.075}, "sites": [["Mo", "4a", 0, 0, 0], ["Mn", "4c", 0.25, 0.25, 0.25], ["Rh", "4b", 0.5, 0.5, 0.5], ["Ge", "4d", 0.75, 0.75, 0.75]], "relaxed_in": "r²SCAN", "starting_structure": "a calculated one from the Alexandria database"}, "values": {"unscreened_plasma_energy_of_free_electrons_eV": 2.58, "lowest_plasmon_eV": 19.53, "interband_onset_eV": null, "reflectance_percent": {"450 nm": 52, "550 nm": 56, "633 nm": 54, "650 nm": 54}, "permittivity_at_633_nm": {"ε1": 18, "ε2": 28}, "dip_in_reflectance": {"wavelength_nm": 470, "reflectance_percent": 51}, "interband_ε2": {"0.5 eV": 21, "0.75 eV": 17, "1 eV": 22, "1.25 eV": 17, "1.5 eV": 23, "2 eV": 28, "3 eV": 30, "5 eV": 11}, "colour_CIELAB": {"L*": 79, "a*": 0, "b*": 2, "C*": 2}, "sunlight_absorbed_by_an_opaque_piece_percent": 47, "daylight_through_a_10_nm_film_percent": 15, "absorption_of_a_small_sphere_in_water_um2_per_um3": {"400 to 700 nm": 7.6, "700 to 1350 nm": 2.6}, "mean_interband_ε2_from_800_to_2500_nm": 19}, "ground_state": {"method": "r²SCAN", "program": "dft", "energy_above_hull_meV_per_atom": 110, "magnetic_order": "ferrimagnetic"}, "notes_on_the_results": {"notes": ["The mean ε₁ first rises through zero at 0.39 eV, but with an ε₂ of 34 that is too damped to count as a plasmon. The lowest zero that is sharp, or has little loss, is the plasmon at 19.53 eV.", "Up to 8 eV, the mean ε₂ of the transitions between bands has local peaks of 22 at 1.0 eV, 30 at 2.2 eV and 31 at 3.0 eV. It is already over 1 at 0.3 eV, the lowest energy that is looked at, so no onset is given. A clear window, in which it stays under 1 just above the plasmon, is looked for only where the plasmon lies under 5 eV.", "The absorption of a small sphere of it in water has no strong, clear peak between 0.5 and 5 eV, but rises to 45 μm² per μm³ by 5 eV. The sphere's plasmon needs ε₁ near −3.5 and a small ε₂."]}, "run_times": {"this_property": ["r²SCAN single point with independent-particle optics (4 atoms, 16×16×16 k-mesh, 66 bands, k·p interpolation between the k-points, spin-polarised): 69 s on 4 vCPUs (AMD EPYC)."]}}